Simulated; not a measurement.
{"material": "amorphous Sb₅₃Ge₁₄Se₃₃", "family": "selector and phase-change alloys", "design": {"base": "Sb", "second": "Se", "second_percent": 33, "third": "Ge", "third_percent": 14, "fourth": null, "fourth_percent": 0}, "nominal_atomic_percent": {"Ge": 14.0, "Sb": 53.0, "Se": 33.0}, "method": "One cell of this glass, which learned potentials quenched from the melt and DFT then relaxed. One cell's values scatter about the glass's. The melts were cooled under a load, which was chosen to bring six trial glasses near their measured densities. So fast a quench leaves more disorder than a real glass has, and the composition may really crystallise or unmix. VASP then calculated the cells in r²SCAN+rVV10 at one k-point, without spin. A learned potential proposes how the ions follow a strain or a field, and directions in which it slides are pinned. That can leave one cell's modulus a fifth too high. The moduli are Voigt's averages, an upper bound. Neighbours are counted within 0.4 Å of the sum of their covalent radii but not across four-membered rings, and their means are over the atoms. The mean bond length averages each kind of bond's median. The formation energy is from the elements' crystals and molecules, with no correction. The electrons' responses are plain r²SCAN's. The spectrum is of independent electrons on a finer mesh, with the empty bands raised by HSE06's shift. Tauc's line is fitted where α is 100,000 to 400,000 per cm. The index is at 1550 nm, from that spectrum alone. The index leaves out the defects' absorption, below the Tauc gap or under 0.25 eV in r²SCAN. A nearly gapless cell's index can be a fifth from the others'.", "check_against_measurements": {"summary": "Against measurements on chalcogenide films and glasses, this method's mean error, and its root-mean-square error in a change, were: density 3% low and 4% (32 cases, and 1 with no value); Young's modulus 14% low and 20% (32 cases); index 7% high and 11% (18 cases); dielectric constant κ 4% high and 24% (8 cases, and 2 with no value); Tauc gap 22% low and 29% (27 cases). Over amorphous materials of all sorts, they were 1% high and 2% for 50 bond lengths, and 1% high and 13% for 53 coordination numbers. Between like materials the Tauc gap did no better than predicting no change. There were too few cases to judge dielectric constant κ. No formation energy or thermal conductivity was compared.", "properties": {"density": {"bar": "met", "least_change_taken_as_resolved": "10%"}, "Young's modulus": {"bar": "missed, with an error in a change of 20%, against a bar of 13% and 44% for predicting no change", "least_change_taken_as_resolved": "22%"}, "refractive index": {"bar": "missed, with an error in a change of 11%, against a bar of 3.5% and 22% for predicting no change", "least_change_taken_as_resolved": "13%"}, "mean bond length": {"bar": "missed, with an error in a change of 2.7% among films, against a bar of 2% and 22% for predicting no change", "least_change_taken_as_resolved": "4%"}, "mean coordination number": {"bar": "missed, with an error in a change of 13% (15% among films), against a bar of 10% and 69% for predicting no change", "least_change_taken_as_resolved": "17%"}}, "failed": {"Tauc gap, between like materials": "an error in a change of 29%, against a bar of 9% and 24% for predicting no change"}}, "atoms_in_the_cell": {"Ge": 14, "Sb": 54, "Se": 34}, "density_g_per_cm3": 5.463, "youngs_modulus_gpa": 25.168, "mean_coordination": 2.824, "mean_bond_length_angstrom": 2.689, "formation_energy_ev_per_atom": -0.02, "bulk_modulus_gpa": 20.0, "shear_modulus_gpa": 9.753, "failures": [], "structure_from_the_learned_potential": {"cubic_cell_side_angstrom": 14.446, "positions_angstrom": {"Ge": [[12.697, 5.117, 12.053], [9.487, 14.19, 11.198], [7.718, 3.265, 10.985], [9.807, 1.209, 13.147], [5.315, 7.315, 7.239], [1.817, 7.99, 6.514], [13.407, 8.443, 11.839], [0.017, 11.574, 6.496], [1.276, 4.55, 4.918], [2.594, 8.983, 13.524], [10.495, 7.372, 14.177], [9.909, 3.468, 12.213], [3.63, 5.654, 1.256], [5.682, 12.81, 4.596]], "Sb": [[11.694, 13.378, 9.971], [0.658, 11.909, 11.516], [6.275, 8.92, 0.171], [11.135, 11.741, 3.118], [5.474, 2.3, 12.243], [3.37, 14.036, 3.959], [9.094, 11.397, 1.057], [14.381, 0.903, 7.057], [3.274, 2.303, 14.334], [8.127, 13.894, 5.135], [3.867, 7.284, 3.392], [10.391, 2.423, 4.62], [4.604, 6.849, 13.511], [9.093, 14.154, 2.014], [4.951, 1.085, 1.823], [2.469, 0.017, 12.772], [13.078, 13.417, 0.003], [11.117, 4.802, 14.22], [3.34, 12.546, 8.102], [11.695, 1.108, 8.055], [12.699, 5.313, 7.076], [11.521, 7.105, 5.112], [5.258, 3.857, 2.531], [0.724, 10.837, 14.356], [0.897, 4.889, 12.601], [9.819, 10.216, 11.653], [2.566, 1.576, 9.949], [14.113, 3.903, 1.798], [2.905, 4.166, 7.027], [6.376, 12.89, 13.698], [1.005, 7.141, 4.07], [1.058, 6.217, 0.741], [4.937, 13.97, 11.429], [7.423, 7.218, 2.25], [5.229, 5.195, 5.654], [7.157, 13.627, 7.915], [4.536, 7.666, 9.787], [7.484, 1.013, 0.005], [7.67, 4.537, 1.04], [4.153, 9.843, 1.952], [11.109, 10.993, 6.757], [3.577, 4.023, 10.879], [8.653, 8.54, 8.885], [0.527, 10.734, 2.945], [6.986, 3.433, 7.268], [5.123, 1.279, 8.018], [11.351, 1.107, 0.853], [8.95, 5.845, 5.087], [10.115, 3.935, 7.115], [13.649, 14.433, 11.799], [0.793, 0.124, 1.526], [7.705, 12.182, 11.23], [2.679, 10.09, 9.76], [2.806, 12.675, 0.645]], "Se": [[13.593, 3.521, 5.402], [1.969, 6.317, 8.231], [9.451, 10.646, 4.767], [13.017, 10.518, 10.763], [7.481, 8.16, 6.601], [8.773, 8.055, 12.706], [6.179, 10.921, 3.211], [2.372, 11.873, 5.77], [14.364, 2.728, 13.936], [6.651, 5.148, 13.185], [0.46, 9.451, 7.818], [3.972, 8.987, 6.158], [11.343, 8.395, 7.366], [9.883, 8.031, 1.943], [6.989, 4.965, 9.481], [8.609, 1.405, 9.597], [11.81, 3.331, 10.731], [10.94, 14.035, 6.123], [12.723, 8.391, 14.128], [6.517, 9.313, 10.23], [0.433, 13.098, 8.517], [10.368, 4.589, 3.175], [5.663, 11.722, 6.83], [3.775, 1.468, 5.78], [12.669, 9.616, 3.149], [14.215, 13.153, 3.483], [12.206, 6.912, 10.542], [0.432, 2.624, 8.953], [10.826, 11.605, 13.597], [1.28, 7.821, 11.678], [3.973, 10.507, 12.176], [7.738, 2.017, 4.612], [1.835, 3.093, 3.127], [9.119, 11.128, 8.413]]}}, "structure_relaxed_by_dft": {"cubic_cell_side_angstrom": 14.618, "positions_angstrom": {"Ge": [[12.836, 5.376, 12.198], [9.701, 14.469, 11.306], [7.932, 3.31, 11.057], [10.041, 1.34, 13.228], [5.3, 7.406, 7.335], [1.776, 8.028, 6.56], [13.579, 8.682, 12.077], [0.026, 11.538, 6.329], [1.281, 4.551, 4.914], [2.683, 9.166, 13.618], [10.584, 7.535, 14.326], [10.126, 3.583, 12.238], [3.638, 5.718, 1.212], [5.628, 12.88, 4.678]], "Sb": [[11.866, 13.622, 10.008], [0.81, 12.262, 11.599], [6.301, 9.002, 0.273], [11.143, 11.947, 3.648], [5.68, 2.33, 12.367], [3.453, 14.283, 3.829], [9.125, 11.896, 1.517], [14.531, 0.735, 7.045], [3.484, 2.365, 14.443], [8.111, 13.876, 5.218], [3.894, 7.285, 3.453], [10.36, 2.212, 4.777], [4.689, 6.95, 13.667], [9.467, 0.128, 2.085], [5.159, 1.175, 1.84], [2.687, 14.607, 12.936], [13.307, 13.615, 14.413], [11.186, 4.958, 14.307], [3.221, 12.652, 8.094], [11.929, 1.248, 8.207], [12.864, 5.181, 7.031], [11.715, 7.09, 5.172], [5.305, 3.965, 2.573], [0.875, 11.137, 14.433], [0.876, 5.12, 12.648], [10.14, 10.55, 12.168], [2.714, 1.365, 10.015], [14.321, 3.995, 1.679], [2.891, 4.194, 7.072], [6.654, 13.215, 13.951], [1.024, 7.138, 4.121], [1.069, 6.337, 0.647], [5.183, 14.125, 11.616], [7.534, 7.326, 2.29], [5.295, 5.202, 5.814], [7.219, 13.732, 7.949], [4.475, 7.779, 9.856], [7.769, 1.197, 14.615], [7.75, 4.636, 1.082], [4.181, 9.859, 2.07], [11.179, 10.698, 7.148], [3.729, 3.812, 10.828], [8.541, 8.3, 9.123], [0.306, 11.107, 2.818], [7.038, 3.474, 7.384], [5.163, 1.234, 7.93], [11.7, 1.224, 0.674], [9.113, 5.799, 5.156], [10.225, 3.916, 7.221], [13.855, 0.084, 11.818], [0.818, 0.227, 1.325], [7.983, 12.403, 11.558], [2.646, 10.229, 9.846], [2.93, 12.929, 0.696]], "Se": [[13.77, 3.478, 5.259], [1.957, 6.354, 8.274], [9.59, 10.466, 5.111], [13.179, 10.871, 11.259], [7.449, 8.285, 6.763], [8.885, 8.318, 12.821], [6.153, 10.877, 3.46], [2.414, 11.93, 5.73], [0.08, 2.878, 13.981], [6.675, 5.241, 13.349], [0.396, 9.515, 7.808], [3.923, 9.034, 6.188], [11.392, 8.137, 7.54], [9.978, 8.138, 1.949], [6.964, 4.97, 9.631], [8.674, 1.416, 9.675], [12.041, 3.6, 10.763], [10.851, 14.381, 6.395], [12.905, 8.39, 14.359], [6.516, 9.31, 10.436], [0.268, 13.029, 8.389], [10.075, 4.39, 3.168], [5.626, 11.854, 6.975], [3.641, 1.455, 5.791], [12.634, 9.971, 2.856], [14.208, 13.544, 3.27], [12.354, 7.212, 10.729], [0.67, 2.467, 8.864], [10.995, 11.543, 14.4], [1.249, 8.018, 11.834], [3.997, 10.691, 12.181], [7.718, 1.814, 4.793], [1.893, 3.175, 3.069], [9.238, 10.857, 8.867]]}}, "run_times": ["melt and quench on a learned NEP in LAMMPS, and an anneal on PET-MAD-S 1.6, 6 runs (98 to 102 atoms): 718 to 823 s each on 4 vCPUs (Intel Xeon).", "r²SCAN+rVV10 relaxation in VASP, 6 runs (98 to 102 atoms): 479 to 1,084 s each on 16 vCPUs (AMD EPYC, Intel Xeon).", "r²SCAN response to a field in VASP, with no result, 2 runs: 77 to 3,967 s each on 16 vCPUs (Intel Xeon).", "r²SCAN+rVV10 elastic constants in VASP, 6 runs (98 to 102 atoms): 586 to 973 s each on 16 vCPUs (AMD EPYC, Intel Xeon).", "HSE06 levels in VASP, 4 runs (98 to 102 atoms): 144 to 286 s each on 16 vCPUs (AMD EPYC, Intel Xeon).", "r²SCAN optical spectrum in VASP, 4 runs (98 to 102 atoms): 335 to 671 s each on 16 vCPUs (AMD EPYC, Intel Xeon).", "r²SCAN response to a field in VASP, 2 runs (102 atoms): 1,828 to 5,294 s each on 16 vCPUs (Intel Xeon).", "r²SCAN+rVV10 force constants in VASP (102 atoms): 368 s on 16 vCPUs (Intel Xeon)."]}